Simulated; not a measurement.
{"material": "amorphous Mg₂Nb₂O₇ on GaN", "family": "amorphous insulators on GaN and silicon carbide", "design": {"channel": "GaN", "host": "Mg", "guest": "Nb", "share": 0.5, "nitrogen": 0}, "what": "one cell of amorphous Mg₂Nb₂O₇", "formula": "Mg20Nb20O70", "method": "Quenched from the melt with the learned potential PET-MAD, which also gave the vibrations, and relaxed with its cell in r²SCAN (our DFT code). The gap with vibrations is from one snapshot, so its difference from the gap at rest is noisy. A gap is at Γ. It passes over one filled level for every 20 anions, and up to as many empty ones that are spread over fewer than ten atoms. The number of empty levels that are passed over is 1 in r²SCAN, 1 in HSE06, and in dielectric-dependent PBE0 1 at rest and 2 in the snapshot. So those four gaps may not all end on the same level. With 1 empty level passed over in each, and the same filled ones, the gaps would be 3.92, 5.00, 6.00 and 5.65 eV. Our DFT code is version 0.2.0, and VASP is version 6.6.1, in our patched build r10. PET-MAD gives forces in two ways, as the gradient of its energy and by a quicker direct prediction, which needn't agree with it. This cell was quenched with the gradient, and the glasses in the method's own check against measurements with the direct forces. The optical permittivity is from r²SCAN in VASP.", "check_against_measurements": {"summary": "Barriers for holes were compared with 18 photoemission values from three groups, mostly of simple oxides on GaN. A change of insulator within one group's values was 0.63 eV off, against 1.03 eV for predicting no change, but among the metal oxides alone it was hardly better than predicting no change. Barriers for electrons failed the same check (1.6 eV off, no better than no change), and oxynitrides, the interface's own dipole and the other properties are unchecked.", "properties": {"barrier for holes": {"bar": "missed, with an error in a change of 0.63 eV, where 0.5 was allowed and predicting no change gives 1.03", "least_change_taken_as_resolved": "0.65 eV"}}, "failed": {"barrier for electrons": "an error in a change of 1.63 eV, against a bar of 0.50 and 1.60 for predicting no change"}}, "known_limit": "Against 12 measured cases on GaN and SiC, ten of this method's conduction edges were within about 0.8 eV, as often high as low. MgO's was about 3 eV too low, and that of an oxide of Al and Ti 1.5 eV too high. So a change in the barrier for electrons between insulators was no better than predicting none.", "caveats": ["By our own rule, a cell is partly crystallised if its cations' strongest Bragg peak is over half a perfect crystal's. Glassy ones have 0.15 to 0.4 of it, and some lie between.", "The hybrid's gaps of these glasses can miss those of real films by about 2 eV either way. Silica's is 9.9 eV against a measured 8.9 (Afanas'ev and Stesmans, 2000), and MgO's barriers on GaN are 2.3 eV for holes and 0.1 for electrons, against a measured 1.2 and 2.8 (Supardan and colleagues, 2019)."], "quench_ps": 15.0, "partly_crystallised": false, "density_g_cm3": 3.853, "optical_permittivity_zz": 3.641, "gap_ev": {"r2scan": 3.922, "hse06": 4.996, "dielectric_dependent_pbe0": 5.998, "dielectric_dependent_pbe0_with_vibrations": 5.831}, "cations": {"Mg": {"anions_around": 4.95, "median_bond_angstrom": 2.044}, "Nb": {"anions_around": 5.3, "median_bond_angstrom": 1.907}}, "largest_force_left_ev_angstrom": 0.043, "structure_from_learned_potential": {"lattice_angstrom": [[11.49, 0.0, 0.0], [0.0, 11.49, 0.0], [0.0, 0.0, 11.49]], "sites_fractional": [["Mg", 0.3348, 0.1606, 0.4295], ["O", 0.928, 0.564, 0.9053], ["O", 0.4205, 0.2719, 0.5367], ["Mg", 0.3316, 0.3513, 0.6719], ["O", 0.5063, 0.8, 0.9856], ["O", 0.9368, 0.054, 0.245], ["O", 0.5473, 0.9748, 0.1595], ["Nb", 0.6108, 0.4048, 0.8574], ["O", 0.7283, 0.7369, 0.4608], ["O", 0.0448, 0.5499, 0.2947], ["O", 0.4853, 0.1086, 0.3386], ["O", 0.9815, 0.703, 0.0914], ["O", 0.2543, 0.6727, 0.0285], ["O", 0.6326, 0.9376, 0.578], ["Nb", 0.524, 0.9732, 0.4633], ["Mg", 0.78, 0.0625, 0.5865], ["Nb", 0.1544, 0.2262, 0.8289], ["O", 0.0505, 0.3365, 0.8917], ["Mg", 0.3325, 0.8199, 0.9708], ["Nb", 0.4166, 0.0681, 0.1805], ["O", 0.1343, 0.4869, 0.0685], ["Mg", 0.9511, 0.8774, 0.1361], ["Mg", 0.6161, 0.286, 0.106], ["O", 0.3899, 0.7605, 0.8052], ["Nb", 0.6445, 0.5981, 0.0985], ["O", 0.5535, 0.5658, 0.8755], ["O", 0.6423, 0.7583, 0.1903], ["O", 0.5508, 0.5634, 0.356], ["O", 0.6563, 0.4054, 0.5201], ["Nb", 0.1183, 0.8184, 0.7752], ["Nb", 0.8733, 0.1195, 0.1071], ["O", 0.3578, 0.4195, 0.0068], ["O", 0.5752, 0.2571, 0.9278], ["O", 0.1242, 0.6637, 0.8445], ["Mg", 0.8331, 0.7078, 0.843], ["Mg", 0.0151, 0.8457, 0.5111], ["O", 0.7906, 0.9272, 0.086], ["Nb", 0.0628, 0.6109, 0.9876], ["O", 0.094, 0.9179, 0.6431], ["O", 0.2901, 0.5103, 0.2582], ["O", 0.6592, 0.1659, 0.4926], ["Nb", 0.3686, 0.6617, 0.6544], ["Mg", 0.0386, 0.1909, 0.2839], ["O", 0.9816, 0.0192, 0.0128], ["O", 0.9252, 0.1801, 0.5821], ["Mg", 0.9074, 0.6309, 0.246], ["Mg", 0.3781, 0.2549, 0.9627], ["Nb", 0.2224, 0.8935, 0.2682], ["Nb", 0.8927, 0.5667, 0.563], ["O", 0.7111, 0.6985, 0.986], ["Mg", 0.6777, 0.7705, 0.6195], ["O", 0.2797, 0.0538, 0.2895], ["O", 0.318, 0.7704, 0.2514], ["Nb", 0.552, 0.7246, 0.8413], ["Nb", 0.3227, 0.5427, 0.0982], ["Mg", 0.1737, 0.6152, 0.522], ["O", 0.8075, 0.6417, 0.6751], ["Nb", 0.5756, 0.2762, 0.5854], ["O", 0.1593, 0.1542, 0.4819], ["O", 0.1539, 0.303, 0.6717], ["O", 0.6483, 0.443, 0.0367], ["O", 0.0102, 0.3218, 0.3934], ["O", 0.4877, 0.8352, 0.4073], ["O", 0.6858, 0.7969, 0.7901], ["O", 0.6368, 0.3359, 0.282], ["O", 0.4492, 0.2078, 0.1128], ["O", 0.1687, 0.2954, 0.2334], ["O", 0.4799, 0.5954, 0.1263], ["O", 0.3753, 0.019, 0.5264], ["O", 0.1991, 0.8979, 0.8891], ["O", 0.0114, 0.673, 0.5273], ["O", 0.2063, 0.1872, 0.9924], ["Nb", 0.6727, 0.4696, 0.3641], ["O", 0.7567, 0.3944, 0.8061], ["O", 0.2112, 0.73, 0.6539], ["Nb", 0.1489, 0.4355, 0.3215], ["Nb", 0.0487, 0.2667, 0.5438], ["O", 0.183, 0.4471, 0.4787], ["O", 0.9563, 0.4362, 0.6339], ["O", 0.896, 0.7981, 0.286], ["O", 0.3247, 0.9704, 0.0828], ["O", 0.7215, 0.1619, 0.16], ["O", 0.8091, 0.1644, 0.9428], ["O", 0.5225, 0.3806, 0.721], ["O", 0.5353, 0.6839, 0.6635], ["O", 0.8708, 0.9335, 0.4991], ["O", 0.795, 0.0327, 0.7556], ["O", 0.7519, 0.5537, 0.2145], ["Mg", 0.926, 0.42, 0.8105], ["Mg", 0.6584, 0.156, 0.3191], ["O", 0.6748, 0.9811, 0.3488], ["O", 0.1184, 0.8967, 0.15], ["O", 0.6154, 0.1739, 0.7107], ["O", 0.3207, 0.2452, 0.8049], ["Mg", 0.4282, 0.6822, 0.3493], ["O", 0.3293, 0.5182, 0.697], ["Mg", 0.2054, 0.9935, 0.542], ["Mg", 0.1078, 0.3154, 0.0646], ["Nb", 0.6413, 0.8722, 0.075], ["Mg", 0.9363, 0.007, 0.8466], ["O", 0.3415, 0.6513, 0.4931], ["O", 0.1493, 0.8823, 0.4133], ["O", 0.0783, 0.0925, 0.8001], ["O", 0.8303, 0.5252, 0.4185], ["Mg", 0.1575, 0.0153, 0.0141], ["O", 0.9627, 0.2511, 0.1293], ["O", 0.9597, 0.8299, 0.8223], ["Nb", 0.687, 0.1108, 0.8515], ["Nb", 0.7821, 0.8624, 0.3827], ["O", 0.6154, 0.9965, 0.9324]]}, "structure_after_r2scan": {"lattice_angstrom": [[10.957, 0.317, 0.254], [0.317, 11.569, 0.115], [0.254, 0.115, 11.795]], "sites_fractional": [["Mg", 0.3437, 0.1719, 0.4412], ["O", 0.934, 0.5729, 0.8957], ["O", 0.43, 0.2779, 0.5377], ["Mg", 0.3356, 0.3545, 0.672], ["O", 0.4784, 0.803, 0.9771], ["O", 0.8764, 0.0898, 0.2646], ["O", 0.5322, 0.9644, 0.1595], ["Nb", 0.5898, 0.4128, 0.8553], ["O", 0.7596, 0.7282, 0.4816], ["O", 0.052, 0.5374, 0.2745], ["O", 0.4971, 0.1119, 0.3368], ["O", 0.9833, 0.6958, 0.0896], ["O", 0.2472, 0.6607, 0.049], ["O", 0.6602, 0.9318, 0.5671], ["Nb", 0.5396, 0.9792, 0.4627], ["Mg", 0.7946, 0.0601, 0.6], ["Nb", 0.1489, 0.2324, 0.826], ["O", 0.029, 0.3376, 0.8872], ["Mg", 0.3138, 0.8179, 0.0587], ["Nb", 0.4131, 0.0828, 0.1919], ["O", 0.1424, 0.4705, 0.0441], ["Mg", 0.9512, 0.8596, 0.1319], ["Mg", 0.6033, 0.2934, 0.1035], ["O", 0.3573, 0.78, 0.7638], ["Nb", 0.6488, 0.5934, 0.0916], ["O", 0.5366, 0.5807, 0.8666], ["O", 0.604, 0.7466, 0.1796], ["O", 0.5555, 0.5612, 0.3472], ["O", 0.6685, 0.3997, 0.5106], ["Nb", 0.1533, 0.8151, 0.7975], ["Nb", 0.8537, 0.1125, 0.1041], ["O", 0.3952, 0.4216, 0.9732], ["O", 0.5765, 0.2537, 0.9196], ["O", 0.1584, 0.6536, 0.8495], ["Mg", 0.8327, 0.7169, 0.8422], ["Mg", 0.064, 0.8256, 0.5527], ["O", 0.7819, 0.915, 0.0857], ["Nb", 0.0691, 0.6067, 0.98], ["O", 0.1272, 0.9255, 0.678], ["O", 0.2997, 0.4533, 0.2324], ["O", 0.6676, 0.1577, 0.4861], ["Nb", 0.3628, 0.6682, 0.618], ["Mg", 0.986, 0.2139, 0.276], ["O", 0.9854, 0.0076, 0.0351], ["O", 0.9232, 0.1889, 0.5976], ["Mg", 0.9062, 0.6283, 0.2457], ["Mg", 0.3799, 0.2524, 0.9563], ["Nb", 0.2232, 0.9148, 0.292], ["Nb", 0.8833, 0.5849, 0.547], ["O", 0.7155, 0.7023, 0.9895], ["Mg", 0.68, 0.7692, 0.629], ["O", 0.2799, 0.0731, 0.3114], ["O", 0.3272, 0.7949, 0.2349], ["Nb", 0.5115, 0.7375, 0.831], ["Nb", 0.3267, 0.5188, 0.0856], ["Mg", 0.1774, 0.5703, 0.5344], ["O", 0.8203, 0.6542, 0.6812], ["Nb", 0.5902, 0.2739, 0.5811], ["O", 0.1696, 0.1659, 0.5058], ["O", 0.1453, 0.3143, 0.6773], ["O", 0.645, 0.4436, 0.0277], ["O", 0.9941, 0.3212, 0.3976], ["O", 0.4898, 0.8465, 0.4137], ["O", 0.6589, 0.7985, 0.793], ["O", 0.6606, 0.3298, 0.2738], ["O", 0.4344, 0.2203, 0.1163], ["O", 0.1334, 0.2839, 0.2174], ["O", 0.4736, 0.5837, 0.1232], ["O", 0.3943, 0.0358, 0.5403], ["O", 0.2083, 0.8823, 0.9287], ["O", 0.0196, 0.6629, 0.5046], ["O", 0.2045, 0.2027, 0.9867], ["Nb", 0.6838, 0.4622, 0.3553], ["O", 0.7453, 0.4115, 0.8056], ["O", 0.187, 0.7202, 0.6397], ["Nb", 0.1465, 0.4136, 0.3097], ["Nb", 0.0437, 0.2783, 0.5471], ["O", 0.1832, 0.4182, 0.4645], ["O", 0.9504, 0.4481, 0.6168], ["O", 0.8878, 0.7928, 0.2848], ["O", 0.2991, 0.9949, 0.1124], ["O", 0.6862, 0.1461, 0.1375], ["O", 0.8163, 0.1433, 0.9353], ["O", 0.5193, 0.3789, 0.7177], ["O", 0.5297, 0.6854, 0.6497], ["O", 0.9103, 0.9264, 0.5091], ["O", 0.8008, 0.0139, 0.7635], ["O", 0.7601, 0.5462, 0.2004], ["Mg", 0.9202, 0.4394, 0.795], ["Mg", 0.6866, 0.1452, 0.3105], ["O", 0.6903, 0.969, 0.3479], ["O", 0.0892, 0.9074, 0.2155], ["O", 0.6391, 0.1728, 0.7042], ["O", 0.3227, 0.2466, 0.8016], ["Mg", 0.4555, 0.7083, 0.3233], ["O", 0.316, 0.5208, 0.6488], ["Mg", 0.2188, 0.009, 0.5637], ["Mg", 0.0804, 0.3143, 0.0551], ["Nb", 0.6294, 0.8639, 0.0666], ["Mg", 0.9417, 0.0007, 0.8635], ["O", 0.3403, 0.6624, 0.4651], ["O", 0.1809, 0.8958, 0.4452], ["O", 0.0894, 0.0882, 0.8308], ["O", 0.8343, 0.5305, 0.4028], ["Mg", 0.1631, 0.0353, 0.0007], ["O", 0.9277, 0.2511, 0.1144], ["O", 0.9802, 0.8241, 0.8411], ["Nb", 0.6842, 0.1052, 0.8526], ["Nb", 0.808, 0.8635, 0.4074], ["O", 0.6049, 0.9939, 0.934]]}, "run_times": ["r²SCAN and HSE06 on the channel's crystal in our DFT code (4 atoms): 11 s on 16 vCPUs (Intel Xeon).", "melt and quench of the insulator on the channel with PET-MAD, 10 runs (287 atoms): 657 to 1,606 s each on 16 vCPUs (AMD EPYC, Intel Xeon).", "r²SCAN relaxation of the stack in our DFT code, 10 runs (377 atoms): 458 to 777 s each on 16 vCPUs (AMD EPYC, Intel Xeon).", "melt, quench and vibrations of the glass with PET-MAD, on its energy's gradient, 6 runs (110 atoms): 4,148 to 4,518 s each on 4 vCPUs (AMD EPYC).", "r²SCAN relaxation of the glass in our DFT code, 6 runs (110 atoms): 170 to 470 s each on 16 vCPUs (AMD EPYC, Intel Xeon).", "levels of the glass in our DFT code, once with HSE06 and twice with dielectric-dependent PBE0, 6 runs (110 atoms): 297 to 519 s each on 16 vCPUs (AMD EPYC)."]}